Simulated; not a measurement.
{"subject": "Diffusion of one Co adatom on Cu(100) with a quarter monolayer of S", "series": ["Adatoms on Cu(100) with a quarter monolayer of S, in which the adatom changes", "Co adatoms on Cu(100), with a quarter monolayer of an adsorbate, in which the adsorbate changes"], "substrate": "The cell has Cu₈₀S₄ and one adatom, in 10.07 × 10.07 Å at 90°, and is 24.2 Å high. It was cut from the fcc crystal (a = 3.561 Å in r²SCAN+rVV10), with close-packed rows along x, and its lowest 32 atoms are held. The added element's arrangement is a chosen model, p(2×2) and begun in the fourfold hollows, and wasn't compared with others, such as mixed, clustered or misfitted ones. The clean slab was relaxed in each semilocal method, also from one random shake, which found nothing lower by over 0.02 eV. No other reconstruction was tried, whatever the real face does.", "method": {"r²SCAN+rVV10": "Plane-wave PAW in the DFT code, with a cutoff of 510 eV (the middle of a smooth one), 3 × 3 k-points centred on Γ, Gaussian smearing of 0.15 eV extrapolated to zero, and a dipole correction. Spin is collinear, with a free moment. Each site and saddle is converged to 0.03 eV/Å on DFT's own forces, and each saddle's DFT curvature along its path is negative or nearly zero, unless a doubt says otherwise. Forces had an SCF tolerance of 1e-6 eV an atom, which is looser than the default. Each energy had the default, and the program's search for lower electronic states.", "PBEsol": "Converged in the same way at its own lattice constant (+0.1%), with a cutoff of 420 eV. Its points began at r²SCAN+rVV10's, and it had no search of its own for other sites or paths.", "RPBE": "Converged in the same way at its own lattice constant (+3.2%), with a cutoff of 420 eV. Its points began at r²SCAN+rVV10's, and it had no search of its own for other sites or paths.", "search": "The learned potential PET-OMat-S v1.0.0, corrected to this case's 16 r²SCAN+rVV10 points, proposed the structures. From 10 unlike places it found 2 sites and traced 2 paths between sites. Exchange with the surface's atoms isn't covered. Every energy here is DFT's, but which sites a saddle joins, and the stability of each point in other directions, rest on that corrected potential.", "left_out": "The energies have no zero-point or thermal part, and no spin–orbit coupling. The cell is neutral, and the surface has no defects but those named."}, "known_errors": ["No measurement on a strained, capped, alloyed or partly covered metal was compared. Against 87 measured barriers on flat faces, mostly of metals, r²SCAN+rVV10's median error is 26% (0.08 eV), more often too high than too low, which misses our mark of 20%. Between cases that share an adatom or a substrate and differ by over 0.1 eV, it has the right order in 169 of 186 pairs, with a mean error of 47% of the mean difference. The measurements have errors too, and those of different laboratories sometimes differ severalfold. On the 67 that all three have, the median errors are 25% in r²SCAN+rVV10, 26% in PBEsol and 19% in RPBE.", "Against 26 measured adsorption energies of metal atoms, nearly all on metals, r²SCAN+rVV10's median error is 26% (0.53 eV; always guessing the measured median gives 15%), and it binds too strongly in 21. That misses our mark of 10%.", "A harder search from other starts, begun on another potential, was made for 24 random cases of this sort. It changed none of 31 barriers by over 0.03 eV, and 2 more had a value in only one of the searches. Rearranged structures are only met by chance, and it met one over 0.1 eV below the usual search's lowest in 1 of those cases. In one its lowest site was 1.6 eV (20%) higher.", "In 15 random cases on flat metals, two more layers with a finer k-mesh and more vacuum changed barriers by a mean of 0.01 eV (2% of their mean size) and at most 0.03 eV, and adsorption energies by a mean of 0.04 eV (1% or less of their mean size) and at most 0.14 eV. In 1 case the larger cell gave no barrier. In one more the two cells' lowest sites were unlike structures, 2.8 eV apart.", "In 11 random cases on flat metals, a wider cell changed barriers by a mean of 0.01 eV (3% of their mean size) and at most 0.07 eV, and adsorption energies by a mean of 0.04 eV (1% of their mean size) and at most 0.11 eV. In one more the two cells' lowest sites were unlike structures, 1.1 eV apart."], "meanings": "An adsorption energy is from the clean slab and the free atom, and is negative where the atom binds. A barrier for hopping is the highest saddle on the lowest route that was found from the adatom's lowest site to a copy of it, less that site's energy. A structure counts as rearranged, and not as a site, if an atom of the slab has left its place, or if the adatom lies over 2 Å below where it would touch the slab from above (by covalent radii). The capping S isn't counted in that height, so a site may lie between the caps or under them. At a site the S may have moved to the next hollow, but not off the slab.", "energies_eV": {"barrier for hopping, in the easiest direction": {"r²SCAN+rVV10": 0.896, "PBEsol": 1.321, "RPBE": 1.012}, "adsorption energy": {"r²SCAN+rVV10": -3.796, "PBEsol": -4.387, "RPBE": -3.072}}, "agreement_between_methods": ["The barrier for hopping spans 0.425 eV among these 3 methods, or 39% of their mean size.", "The adsorption energy spans 1.315 eV among these 3 methods, or 35% of their mean size.", "They agree on the sign of each energy that more than one of them gives."], "rates_per_second": {"about": "At 25, 100, 250 and 400 °C, for crossing one copy of that saddle from the site that its barrier counts from, by transition-state theory with no tunnelling or recrossing. Every method takes r²SCAN+rVV10's prefactors, which treat the adatom alone, on a held slab, as a quantum harmonic oscillator. The prefactors haven't been checked against measurements, and an error of 0.1 eV in a barrier changes a rate 49-fold at 25 °C and 5.6-fold at 400 °C.", "hopping, in the easiest direction": {"prefactor": "6.4e12, 6.3e12, 6.2e12, 6.2e12 (from vibrations of 4.0, 4.8 and 6.7 THz at the site, and 3.5 and 6.0 THz across the saddle)", "r²SCAN+rVV10": "4.6e-3, 5.0e0, 1.5e4, 1.2e6", "PBEsol": "3.0e-10, 9.1e-6, 1.2e0, 8.0e2", "RPBE": "5.0e-5, 1.4e-1, 1.1e3, 1.6e5", "fastest_over_slowest": "1.5e7, 5.5e5, 1.2e4, 1.5e3"}}, "routes_in_r²SCAN+rVV10": {"barrier for hopping, in the easiest direction": "Routes of this height span the whole plane. On the corrected potential one of them has 2 moves, of 2.5 and 2.5 Å, and advances by (0.0, -5.0) Å."}, "sites_and_saddles_in_r²SCAN+rVV10": {"lowest site": {"place": "a fourfold hollow", "nearest_neighbours_A": "1 S at 2.25, 1 S at 2.28, 2 Cu at 2.50, 2 Cu at 2.52", "height_over_the_clean_slab's_outermost_atom_A": 0.33, "most_displaced_atom_of_the_slab": "S, by 0.34 Å", "adatom's_Bader_charge_e": 0.56, "adatom's_Hirshfeld_moment_muB": 1.92, "cell's_moment_muB": 1.97, "change_in_the_work_function_eV": -0.34, "atoms_around_the_adatom_A": "Co 0.00 0.00 0.00; S -2.25 0.00 -0.14; S 2.27 0.00 -0.17; Cu 1.24 -1.33 -1.72; Cu 1.24 1.33 -1.72; Cu -1.27 1.33 -1.73; Cu -1.27 -1.33 -1.73; Cu -0.01 0.00 -3.49"}, "saddle of the hop": {"energy_over_the_lowest_site_eV": 0.896, "place": "0.3 Å from a bridge", "nearest_neighbours_A": "1 Cu at 2.31, 1 Cu at 2.38, 1 S at 2.47", "height_over_the_clean_slab's_outermost_atom_A": 0.39, "most_displaced_atom_of_the_slab": "S, by 0.34 Å", "adatom's_Bader_charge_e": 0.5, "adatom's_Hirshfeld_moment_muB": 2.06, "cell's_moment_muB": 2.15, "change_in_the_work_function_eV": -0.44, "adatom's_rough_share_of_the_motion_along_the_path": 0.85, "atoms_around_the_adatom_A": "Co 0.00 0.00 0.00; Cu -1.10 0.23 -2.01; Cu 1.45 0.23 -1.87; S -2.06 1.33 -0.27; Cu -1.03 -2.19 -1.65; S 2.56 1.42 -0.32; Cu 1.41 -2.20 -1.65; Cu -1.06 2.76 -1.73; Cu 1.45 2.79 -1.74; Cu 0.21 -1.06 -3.53; Cu 0.20 1.55 -3.59; Cu -3.58 0.24 -1.70"}, "other site 1": {"energy_over_the_lowest_site_eV": 0.619, "place": "a fourfold hollow", "nearest_neighbours_A": "4 Cu at 2.42", "height_over_the_clean_slab's_outermost_atom_A": 0.29, "most_displaced_atom_of_the_slab": "S, by 0.04 Å", "adatom's_Bader_charge_e": 0.32, "adatom's_Hirshfeld_moment_muB": 2.09, "cell's_moment_muB": 2.11, "change_in_the_work_function_eV": -0.43, "atoms_around_the_adatom_A": "Co 0.00 0.00 0.00; Cu 1.26 -1.26 -1.64; Cu -1.26 -1.26 -1.64; Cu -1.26 1.26 -1.64; Cu 1.26 1.26 -1.64; Cu 0.00 0.00 -3.37; S -2.53 2.53 -0.27; S 2.53 -2.53 -0.27; S 2.53 2.53 -0.27; S -2.53 -2.53 -0.27"}}, "clean_surface": {"work_function_eV": {"r²SCAN+rVV10": 5.3, "PBEsol": 5.19, "RPBE": 5.06}}, "free_atom": {"moment_muB": {"r²SCAN+rVV10": 3.0, "PBEsol": 3.0, "RPBE": 3.0}}, "run_times": ["r²SCAN+rVV10 relaxation of a bulk metal in the DFT code (1 atoms): 8 s on 8 vCPUs (AMD EPYC).", "r²SCAN+rVV10 relaxation of a clean slab (84 atoms): 412 s on 16 vCPUs (AMD EPYC).", "search for sites and paths on the learned potential PET-OMat-S v1.0.0 (85 atoms): 196 s on 8 vCPUs (AMD EPYC).", "r²SCAN+rVV10 single points that steer the search in the DFT code, 6 runs (85 atoms): 212 to 1,524 s each on 16 vCPUs (AMD EPYC, AMD EPYC 9755, Intel Xeon).", "search for sites and paths on the learned potential PET-OMat-S v1.0.0, corrected to the DFT points so far, 3 runs (85 atoms): 117 to 221 s each on 8 vCPUs (AMD EPYC, Intel Xeon).", "r²SCAN+rVV10 points that settle a minimum, and its search for lower states, in the DFT code, 2 runs (85 atoms): 812 to 5,379 s each on 16 vCPUs (AMD EPYC, Intel Xeon).", "r²SCAN+rVV10 points that settle a saddle, and its search for lower states, in the DFT code (85 atoms): 1,891 s on 16 vCPUs (AMD EPYC).", "r²SCAN+rVV10 single point of a clean slab, with the search for lower states, in the DFT code (84 atoms): 961 s on 16 vCPUs (AMD EPYC 9755).", "r²SCAN+rVV10 states of a free atom in the DFT code (1 atoms): 152 s on 8 vCPUs (AMD EPYC).", "r²SCAN+rVV10 single points for the adatom's vibrations in the DFT code, 2 runs (85 atoms): 2,229 to 2,612 s each on 16 vCPUs (AMD EPYC 9755).", "PBEsol relaxation of a bulk metal in the DFT code (1 atoms): 7 s on 8 vCPUs (AMD EPYC).", "PBEsol relaxation of a clean slab, 2 runs (84 atoms): 27 to 349 s each on 16 vCPUs (AMD EPYC).", "PBEsol single point of a clean slab, with the search for lower states, in the DFT code (84 atoms): 480 s on 16 vCPUs (AMD EPYC).", "PBEsol states of a free atom in the DFT code (1 atoms): 26 s on 8 vCPUs (AMD EPYC).", "PBEsol points that settle a minimum, and its search for lower states, in the DFT code (85 atoms): 672 s on 16 vCPUs (Intel Xeon).", "PBEsol points that settle a saddle, and its search for lower states, in the DFT code (85 atoms): 719 s on 16 vCPUs (AMD EPYC).", "RPBE relaxation of a bulk metal in the DFT code (1 atoms): 6 s on 8 vCPUs (AMD EPYC).", "RPBE relaxation of a clean slab, 2 runs (84 atoms): 31 to 368 s each on 16 vCPUs (AMD EPYC).", "RPBE single point of a clean slab, with the search for lower states, in the DFT code (84 atoms): 488 s on 16 vCPUs (AMD EPYC).", "RPBE states of a free atom in the DFT code (1 atoms): 30 s on 8 vCPUs (AMD EPYC).", "RPBE points that settle a minimum, and its search for lower states, in the DFT code (85 atoms): 1,097 s on 16 vCPUs (Intel Xeon).", "RPBE points that settle a saddle, and its search for lower states, in the DFT code (85 atoms): 884 s on 16 vCPUs (Intel Xeon)."]}